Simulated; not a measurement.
{"formula": "Bi24O33(AsO4)2", "space_group": "P222", "property": "refractive index and optical absorption", "method": {"name": "r²SCAN by independent particles, moved to HSE06's gap, without excitons, local fields, phonons or spin–orbit coupling", "program": "dft", "known_error": "In our tests on 54 crystals with direct gaps over 1.2 eV, it missed the refractive index measured below the gap by 3% on average, while Abbe numbers were about a quarter too high, and absorption near the edge was often only half the measured."}, "notes": ["If p, d or f levels of Bi form a band edge, spin–orbit coupling mixes them, which can brighten a weak or forbidden transition, though not one that parity forbids, and can shrink the spread between polarisations.", "The onsets share the error of HSE06's gap. In our tests on 56 compounds of Tl, Pb or Bi, HSE06 without spin–orbit coupling missed the measured gap by 0.5 eV on average, and was usually too wide.", "Coordinates of k are in the reciprocal axes of the conventional cell.", "The remaining notes are on the crystal's structure and ground state.", "With spin–orbit coupling a gap in r²SCAN is usually too narrow, so it needn't be nearer the real one than the gap without."], "caution": "The crystal's structure or ground state is in some doubt; see the notes after the results.", "structure": {"cell": {"a": 10.276, "b": 10.271, "c": 10.32}, "sites": [["Bi", "4u", 0.0292, 0.3195, 0.8237], ["Bi", "4u", 0.1758, 0.0282, 0.6765], ["Bi", "4u", 0.1785, 0.3239, 0.4714], ["Bi", "4u", 0.322, 0.481, 0.1693], ["Bi", "4u", 0.3363, 0.1662, 0.9809], ["Bi", "4u", 0.4734, 0.1786, 0.3217], ["As", "1a", 0, 0, 0], ["As", "1h", 0.5, 0.5, 0.5], ["O", "1b", 0.5, 0, 0], ["O", "4u", 0.0082, 0.2561, 0.3656], ["O", "4u", 0.0937, 0.0948, 0.0977], ["O", "4u", 0.1339, 0.4915, 0.7582], ["O", "4u", 0.2031, 0.2003, 0.7959], ["O", "4u", 0.2448, 0.1353, 0.5074], ["O", "4u", 0.2631, 0.369, 0.0038], ["O", "4u", 0.2992, 0.3001, 0.2985], ["O", "4u", 0.3645, 0.0083, 0.2602], ["O", "4u", 0.4041, 0.403, 0.5934], ["O", "4u", 0.4963, 0.248, 0.8673]], "relaxed_in": "r²SCAN", "starting_structure": "a guess, made by putting other elements into another crystal's structure, and relaxing or resizing it with learned potentials"}, "values": {"refractive_index_at_long_wavelengths": 2.3, "electronic_permittivity": 5.3, "refractive_index_at_589_nm": 2.4, "refractive_index_at_589_nm_by_polarisation": {"along a": 2.4, "along b": 2.42, "along c": 2.38}, "birefringence_at_long_wavelengths": 0.035, "birefringence_at_589_nm": 0.046, "abbe_number": 18, "onset_of_direct_absorption_at_1_per_μm_eV": 3.26, "onset_above_band_gap_eV": 0.49, "onset_of_direct_absorption_at_10_per_μm_eV": 4.15, "direct_absorption_at_589_nm_per_μm": 0, "efficiency_of_an_ideal_solar_cell_0.5_μm_thick_by_direct_absorption_percent": 2.2}, "ground_state": {"method": "r²SCAN", "program": "dft", "energy_above_hull_meV_per_atom": 3, "magnetic_order": "none"}, "notes_on_the_results": {"notes": ["Every transition is moved up by 0.64 eV, which makes the least direct gap 2.84 eV, as in HSE06. The band gap in HSE06 is 2.77 eV, and without phonons nothing is absorbed between the two. The calculated cell is nearly 2 copies of a smaller one, whose bands it folds together, so the least direct gap here may be an indirect gap of that smaller cell.", "The transition across r²SCAN's least direct gap, at a point near k = (0, 0.44, 0) in this cell's folded zone, is forbidden or nearly so: its Kane energy 2|p|²/m is under 0.01 eV. The first transition at that point whose mean Kane energy is 1 eV or more lies 1.40 eV higher.", "Direct absorption that is under 1 per μm, but can still matter in a thick piece, begins at the least direct gap of 2.84 eV.", "Some polarisation reaches 1 per μm at 3.19 eV, and at 3.52 eV all of them do, a spread of 0.33 eV. By axis, it is first reached at 3.52 eV along a, 3.19 eV along b and 3.38 eV along c.", "Up to 10 eV, the mean ε₂, smoothed by 0.1 eV, has a peak of 8.0 at 6.3 eV.", "Sunlight (AM1.5G) offers 3.4 mA/cm² above the band gap of 2.77 eV, of which a film 500 nm thick on a mirror, with no reflection at its front, absorbs 1.0 by direct transitions. With only the radiative loss of a perfect absorber with that gap, a film's efficiency would be 2.2%.", "Spin–orbit coupling, which is left out, narrows the band gap by 0.35 eV, and may move the onsets by as much. The Abbe number would be lower, with the edge so near to blue light. A solar cell's efficiency could be far from this one.", "The remaining notes are on the crystal's structure and ground state.", "The ground state's band edges weren't searched for again with spin–orbit coupling, so its gap with that may be too wide.", "Without spin–orbit coupling, a wide gap in r²SCAN of an oxide of Bi is typically within about 10% of the measured edge of absorption."]}, "run_times": {"this_property": ["HSE06 single point with band energies (67 atoms, 4 k-points, bands at 5 k-points): 46 s on 32 vCPUs (AMD EPYC).", "r²SCAN single point with independent-particle optics (67 atoms, 3×3×3 k-mesh, 539 bands, k·p interpolation between the k-points): 2.2 min on 16 vCPUs (AMD EPYC).", "r²SCAN single point with independent-particle optics (67 atoms, 3×3×3 k-mesh, 1 k-point for the optics, 98 empty bands): 2.6 min on 16 vCPUs (AMD EPYC).", "Together these used 1.7 vCPU-hours."]}}